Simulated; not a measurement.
{"formula": "Na2Pd(NO3)4", "space_group": "P2_1/c", "property": "relaxed structure and formation energy", "method": {"name": "r²SCAN", "program": "dft", "known_error": "On oxides and halides in our tests, it missed measured formation enthalpies by 0.07 eV per atom and volumes by 1% on average. Its competing phases and elements may have used one too. Put on one zero, their energies agreed within 0.13 meV per atom in nine of ten, but about one magnetic run in fifty ended in another state."}, "notes": ["A learned potential took the relaxation's first steps, and DFT finished it. No distortion of lower symmetry was looked for, except any that an order of spins or orbitals brings, so the crystal may be unstable against one.", "The hull is built from a list of measured and predicted phases of these elements, in the same method. Most of those were relaxed by a learned potential and then loosely by DFT, which in a few left the potential's cell as it was.", "In our tests the cohesive energies of 22 transition metals missed by 0.4 eV per atom on average, and a compound carries its elements' errors in proportion.", "A label such as N1 counts that element's sites, in the structure's order.", "The formation energy is relative to bcc Na, fcc Pd (ferromagnetic in r²SCAN, unlike the real metal; the moments lower that metal by about 10 meV per Pd atom), N₂ molecules and O₂ molecules.", "Our list of phases has no other structure of this formula, so none was compared.", "In our tests on compounds of Rh, Ir, Pd, Pt or Au with oxygen or a halogen, the gap in r²SCAN was typically 30 to 50% narrower than HSE06's, which may itself be too wide."], "values": {"formation_energy_eV_per_atom": -0.684, "energy_above_hull_meV_per_atom": 0, "cohesive_energy_eV_per_atom": 3.82, "band_gap_eV": 2.19, "gap_is_direct": true, "least_direct_gap_eV": 2.19, "density_g_per_cm3": 2.68, "volume_Å3_per_atom": 13.04, "magnetic_order": "none", "dimensions_of_bonding": 3, "is_polar": false, "nearest_neighbours_Å": {"N–O": 1.22, "Pd–O": 2.01, "Na–O": 2.37}, "neighbours": {"Na": "7 O (6 at 2.37 to 2.54 and 1 at 2.88 Å) [1 more O at 3.08 Å]", "Pd": "4 O at 2.01 Å [PdO₄ square]", "N1 and N2": "3 O at 1.22 to 1.31 Å", "O1 and O5": "1 N at 1.22 to 1.23 Å and 1 Na at 2.38 to 2.43 Å", "O2": "1 N at 1.31 Å, 1 Pd at 2.01 Å (N–O–Pd 117°) and 1 Na at 2.44 Å", "O3": "1 N at 1.30 Å and 1 Pd at 2.01 Å (N–O–Pd 117°)", "O4": "1 N at 1.23 Å and 2 Na at 2.54 and 2.88 Å", "O6": "1 N at 1.24 Å and 2 Na at 2.37 and 2.45 Å"}, "shortest_distances_of_other_pairs_Å": {"Na–N": 3.09, "Na–Na": 3.87, "Na–Pd": 3.89}, "lowest_mixture_of_other_formulas": [{"formula": "NaNO3", "space_group": "R-3c", "share_of_atoms": 0.526, "formation_energy_eV_per_atom": -1.001, "structure_is_from": "the Materials Project"}, {"formula": "Pd(NO3)2", "space_group": "P2_1/c", "share_of_atoms": 0.474, "formation_energy_eV_per_atom": -0.309, "structure_is_from": "the Materials Project"}], "energy_above_that_mixture_meV_per_atom": -11}, "measured": ["Measured at an unlisted temperature: a = 7.093 Å, b = 7.782 Å, c = 8.994 Å and β = 91.67° (Zhurnal Strukturnoi Khimii 41, 862, 2000; COD 1526617). The relaxed volume is 0.1% smaller. In the measured cell, the relaxed fractional coordinates put every atom within 0.11 Å of its measured place.", "Measured: volume 13.06 Å³/atom (diffraction)."], "structure": {"cell": {"a": 7.081, "b": 7.836, "c": 8.941, "beta": 92.61}, "sites": [["Na", "4e", 0.276, 0.0654, 0.3813], ["Pd", "2a", 0, 0, 0], ["N", "4e", 0.1444, 0.1029, 0.7206], ["N", "4e", 0.3141, 0.7182, 0.5682], ["O", "4e", 0.0519, 0.5221, 0.1779], ["O", "4e", 0.1484, 0.1462, 0.8619], ["O", "4e", 0.1755, 0.6977, 0.4693], ["O", "4e", 0.237, 0.1931, 0.6389], ["O", "4e", 0.3431, 0.6136, 0.6682], ["O", "4e", 0.4107, 0.6521, 0.0526]], "relaxed_in": "r²SCAN", "before_relaxation": {"source": "a measured one from the Crystallography Open Database", "space_group": "P2_1/c", "cell": {"a": 7.093, "b": 7.782, "c": 8.994, "beta": 91.67}, "sites": [["Na", "4e", 0.2768, 0.0621, 0.3818], ["Pd", "2a", 0, 0, 0], ["N", "4e", 0.146, 0.1063, 0.7233], ["N", "4e", 0.3163, 0.7132, 0.5635], ["O", "4e", 0.0535, 0.5183, 0.1801], ["O", "4e", 0.1475, 0.1488, 0.8642], ["O", "4e", 0.1776, 0.6972, 0.4673], ["O", "4e", 0.2419, 0.1963, 0.6424], ["O", "4e", 0.3441, 0.6058, 0.6583], ["O", "4e", 0.4152, 0.657, 0.0489]]}}, "notes_on_the_results": {"notes": ["Through its 7 O, Na shares edges with 1 Na and 1 N, and corners with 2 Na, 1 Pd and 5 N. Through its 4 O, Pd shares corners with 2 Na and 4 N. Through its 3 O, N1 shares an edge with 1 Na, and corners with 2 Na and 1 Pd. Through its 3 O, N2 shares corners with 3 Na and 1 Pd.", "The relaxed crystal is itself among the listed phases, one from the Materials Project, and the Materials Project or the COD lists a sample in its space group.", "No moments survive from a start with parallel spins.", "The band gap is direct, at the zone-boundary point k = (0.5, 0, 0). The valence bands are as high at Γ, to within 0.01 eV. Here k is in the reciprocal axes of the conventional cell."]}, "run_times": {"relaxation_and_ground_state": ["The learned potential PET-MAD, first guess at the structure, which DFT may not use (38 atoms): 14 s on 4 vCPUs (Intel Xeon).", "r²SCAN single point, 2 runs (38 atoms): 17 s (24 k-points, spin-polarised) and 21 s (90 k-points) on 16 vCPUs (AMD EPYC).", "r²SCAN relaxation (38 atoms, 24 k-points, 7 steps): 31 s on 16 vCPUs (AMD EPYC).", "r²SCAN single point with band energies, 2 runs (38 atoms, 24 k-points): 17 s (bands at 46 k-points) and 25 s (bands at 71 k-points) on 16 vCPUs (AMD EPYC).", "Together these used 31 vCPU-minutes."]}}